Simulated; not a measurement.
{"material": "amorphous Si₀.₆Ca₀.₄O₁.₆ on monolayer MoS₂", "family": "amorphous insulators on monolayer channels", "design": {"channel": "MoS2", "host": "Si", "guest": "Ca", "share": 0.4, "nitrogen": 0}, "what": "one cell of amorphous Si₀.₆Ca₀.₄O₁.₆", "formula": "Ca18O72Si27", "method": "Quenched from the melt with the learned potential PET-MAD, which also gave the vibrations, and relaxed with its cell in r²SCAN (our DFT code). The gap with vibrations is from one snapshot, so its difference from the gap at rest is noisy. A gap is at Γ. It passes over one filled level for every 20 anions, and up to as many empty ones that are spread over fewer than ten atoms. The optical permittivity is from r²SCAN in VASP.", "check_against_measurements": {"summary": "This method failed its check, against 20 barriers for holes by photoemission on MoS₂ and WS₂ of one or more layers. A change of insulator was 1.31 eV off (root mean square), where 0.5 was allowed and predicting no change gives 1.28. The values were 1.0 eV off, and the worst, one each of TiO₂ and ZnO, 2.5 eV. Three changes of channel on silica were 0.95 eV off, against 0.57. Six conduction edges by internal photoemission were from 0.4 eV too low to 1.4 eV too high. These figures are from before hydrogen was tethered to the anions in the melt. The channel's gap, which the barrier for electrons subtracts, is unchecked, as are the density, the permittivity and the bonds.", "properties": {}}, "caveats": ["By our own rule, a cell is partly crystallised if its cations' strongest Bragg peak is over half a perfect crystal's. Glassy ones have 0.15 to 0.4 of it, and some lie between.", "The hybrid's gaps of these glasses can miss those of real films by about 2 eV either way. Silica's is 9.9 eV against a measured 8.9 (Afanas'ev and Stesmans, 2000)."], "quench_ps": 14.1, "partly_crystallised": false, "density_g_cm3": 2.57, "optical_permittivity_zz": 2.472, "gap_ev": {"r2scan": 4.808, "hse06": 5.885, "dielectric_dependent_pbe0": 8.131, "dielectric_dependent_pbe0_with_vibrations": 7.926}, "cations": {"Ca": {"anions_around": 5.556, "median_bond_angstrom": 2.361}, "Si": {"anions_around": 4.0, "median_bond_angstrom": 1.63}}, "largest_force_left_ev_angstrom": 0.022, "structure_from_learned_potential": {"lattice_angstrom": [[11.993, 0.0, 0.0], [0.0, 11.993, 0.0], [0.0, 0.0, 11.993]], "sites_fractional": [["O", 0.8077, 0.2201, 0.3087], ["Ca", 0.2718, 0.1214, 0.8974], ["O", 0.4682, 0.0743, 0.0765], ["O", 0.5254, 0.9581, 0.2401], ["Si", 0.9095, 0.7734, 0.0272], ["O", 0.7095, 0.2943, 0.8505], ["Si", 0.6404, 0.3467, 0.5141], ["Si", 0.6536, 0.4157, 0.874], ["Si", 0.6878, 0.2754, 0.2727], ["O", 0.3271, 0.5451, 0.4691], ["O", 0.1495, 0.6884, 0.1578], ["Ca", 0.4062, 0.3839, 0.421], ["O", 0.3089, 0.758, 0.9346], ["Si", 0.548, 0.8754, 0.3461], ["O", 0.3522, 0.0117, 0.4226], ["O", 0.1979, 0.5258, 0.6492], ["Ca", 0.226, 0.59, 0.0033], ["Si", 0.2345, 0.7588, 0.8183], ["O", 0.6599, 0.9596, 0.0666], ["Si", 0.3227, 0.1361, 0.3839], ["O", 0.9887, 0.5166, 0.7351], ["O", 0.5269, 0.4756, 0.1972], ["O", 0.4204, 0.8157, 0.3638], ["O", 0.7856, 0.0119, 0.2493], ["O", 0.6172, 0.3142, 0.3809], ["Si", 0.1184, 0.531, 0.7581], ["O", 0.7052, 0.5977, 0.1375], ["O", 0.9623, 0.7944, 0.6555], ["Si", 0.1228, 0.3101, 0.8678], ["O", 0.346, 0.4752, 0.0551], ["O", 0.393, 0.1137, 0.7585], ["Si", 0.2028, 0.5258, 0.5111], ["O", 0.1808, 0.2428, 0.7664], ["O", 0.1767, 0.2636, 0.9851], ["O", 0.6096, 0.1872, 0.2067], ["O", 0.7838, 0.9375, 0.6878], ["O", 0.8199, 0.0825, 0.4741], ["Ca", 0.1828, 0.3596, 0.1463], ["Si", 0.4137, 0.4133, 0.1488], ["O", 0.112, 0.0512, 0.1669], ["O", 0.1879, 0.1407, 0.3606], ["Si", 0.779, 0.5371, 0.4998], ["Si", 0.914, 0.124, 0.5737], ["Si", 0.061, 0.9263, 0.89], ["O", 0.3339, 0.3911, 0.2537], ["Ca", 0.0997, 0.8637, 0.2004], ["Ca", 0.6583, 0.0353, 0.5829], ["Si", 0.0484, 0.6011, 0.1599], ["O", 0.7698, 0.3979, 0.5222], ["O", 0.9385, 0.6742, 0.117], ["O", 0.96, 0.7463, 0.3745], ["O", 0.7315, 0.5201, 0.8309], ["Ca", 0.9794, 0.3555, 0.3928], ["O", 0.3413, 0.2233, 0.4825], ["O", 0.4727, 0.8451, 0.0573], ["Si", 0.3136, 0.8833, 0.4122], ["Ca", 0.5358, 0.2438, 0.7481], ["O", 0.1172, 0.6314, 0.473], ["O", 0.4493, 0.2883, 0.0989], ["O", 0.4238, 0.9326, 0.8723], ["O", 0.1541, 0.6499, 0.824], ["Ca", 0.6732, 0.6531, 0.9626], ["Ca", 0.0814, 0.8311, 0.5106], ["O", 0.9783, 0.0716, 0.3342], ["Ca", 0.7754, 0.0788, 0.8367], ["Si", 0.4709, 0.0053, 0.766], ["O", 0.0258, 0.839, 0.9928], ["O", 0.5963, 0.0541, 0.7742], ["O", 0.9953, 0.2191, 0.5253], ["O", 0.6299, 0.446, 0.0064], ["Si", 0.0865, 0.1295, 0.2709], ["O", 0.9508, 0.951, 0.8156], ["Si", 0.6504, 0.4776, 0.137], ["O", 0.0783, 0.4976, 0.0836], ["Si", 0.4793, 0.1766, 0.1674], ["Ca", 0.7814, 0.7045, 0.2713], ["O", 0.9807, 0.0036, 0.5994], ["O", 0.6232, 0.2367, 0.586], ["O", 0.8381, 0.7351, 0.9237], ["O", 0.8462, 0.0665, 0.0317], ["O", 0.9897, 0.2903, 0.8781], ["Si", 0.4021, 0.802, 0.6232], ["O", 0.8451, 0.8574, 0.1161], ["Ca", 0.0118, 0.1641, 0.0333], ["Ca", 0.8635, 0.6537, 0.7459], ["O", 0.2969, 0.8357, 0.5398], ["Ca", 0.1774, 0.2495, 0.5794], ["O", 0.1597, 0.4436, 0.8539], ["Ca", 0.5227, 0.6337, 0.4145], ["O", 0.8479, 0.1658, 0.6817], ["O", 0.1932, 0.8716, 0.3574], ["O", 0.0496, 0.2543, 0.2332], ["O", 0.7461, 0.6012, 0.6113], ["Si", 0.9138, 0.9148, 0.6862], ["O", 0.3951, 0.1632, 0.2718], ["O", 0.7126, 0.5747, 0.3916], ["Si", 0.4399, 0.8093, 0.9297], ["O", 0.9163, 0.5414, 0.4714], ["O", 0.6174, 0.7676, 0.311], ["O", 0.1459, 0.4092, 0.4717], ["O", 0.5261, 0.7251, 0.8759], ["Si", 0.0013, 0.6229, 0.4016], ["O", 0.463, 0.9184, 0.661], ["O", 0.5931, 0.9449, 0.4467], ["Ca", 0.8679, 0.3505, 0.7494], ["O", 0.0148, 0.5507, 0.2853], ["O", 0.5529, 0.4476, 0.5365], ["Ca", 0.569, 0.5728, 0.6909], ["O", 0.1124, 0.037, 0.9365], ["O", 0.3267, 0.7504, 0.7242], ["O", 0.5379, 0.4221, 0.8052], ["Si", 0.5309, 0.9556, 0.1082], ["O", 0.1557, 0.8666, 0.8109], ["Si", 0.8453, 0.092, 0.3405], ["Si", 0.7856, 0.9824, 0.1144], ["O", 0.7242, 0.3802, 0.1967], ["O", 0.4888, 0.7108, 0.5837]]}, "structure_after_r2scan": {"lattice_angstrom": [[11.661, -0.18, -0.073], [-0.18, 12.08, -0.146], [-0.073, -0.146, 12.075]], "sites_fractional": [["O", 0.8044, 0.2155, 0.3118], ["Ca", 0.2886, 0.1527, 0.9187], ["O", 0.4418, 0.0714, 0.0892], ["O", 0.5225, 0.9626, 0.2467], ["Si", 0.9169, 0.7829, 0.0288], ["O", 0.7036, 0.296, 0.836], ["Si", 0.637, 0.333, 0.508], ["Si", 0.6472, 0.4136, 0.8683], ["Si", 0.6865, 0.2728, 0.2694], ["O", 0.335, 0.5483, 0.4698], ["O", 0.1725, 0.6974, 0.1451], ["Ca", 0.3969, 0.3808, 0.4196], ["O", 0.3011, 0.7596, 0.9303], ["Si", 0.5512, 0.8716, 0.3409], ["O", 0.3592, 0.0107, 0.4291], ["O", 0.2079, 0.5196, 0.6517], ["Ca", 0.2278, 0.5861, 0.9896], ["Si", 0.2295, 0.76, 0.812], ["O", 0.6421, 0.9678, 0.0633], ["Si", 0.3263, 0.1344, 0.3992], ["O", 0.9861, 0.5069, 0.7165], ["O", 0.5311, 0.4658, 0.1916], ["O", 0.4187, 0.8138, 0.3614], ["O", 0.777, 0.0089, 0.2442], ["O", 0.6095, 0.3107, 0.3736], ["Si", 0.1167, 0.5279, 0.7514], ["O", 0.7179, 0.5881, 0.1365], ["O", 0.9635, 0.7983, 0.6614], ["Si", 0.1162, 0.3148, 0.8713], ["O", 0.3424, 0.4728, 0.0535], ["O", 0.3852, 0.1068, 0.7687], ["Si", 0.2086, 0.5252, 0.5142], ["O", 0.1881, 0.2504, 0.7777], ["O", 0.1652, 0.2807, 0.9934], ["O", 0.6042, 0.1877, 0.1971], ["O", 0.7806, 0.934, 0.6982], ["O", 0.8194, 0.0748, 0.4701], ["Ca", 0.163, 0.3824, 0.1546], ["Si", 0.4076, 0.4114, 0.1472], ["O", 0.1282, 0.0602, 0.17], ["O", 0.188, 0.1376, 0.3754], ["Si", 0.778, 0.5285, 0.4926], ["Si", 0.9123, 0.1188, 0.5728], ["Si", 0.0719, 0.9359, 0.8911], ["O", 0.327, 0.3988, 0.2529], ["Ca", 0.1816, 0.8806, 0.1631], ["Ca", 0.6576, 0.0266, 0.5877], ["Si", 0.0592, 0.6208, 0.1568], ["O", 0.7691, 0.3898, 0.5127], ["O", 0.9495, 0.7005, 0.1302], ["O", 0.95, 0.7368, 0.393], ["O", 0.7233, 0.5214, 0.8264], ["Ca", 0.9772, 0.3448, 0.402], ["O", 0.3487, 0.2209, 0.4999], ["O", 0.4427, 0.8511, 0.0705], ["Si", 0.3142, 0.8828, 0.4138], ["Ca", 0.5254, 0.2436, 0.7285], ["O", 0.1199, 0.627, 0.482], ["O", 0.4286, 0.2814, 0.1008], ["O", 0.4376, 0.9292, 0.8783], ["O", 0.1431, 0.6519, 0.8136], ["Ca", 0.683, 0.6483, 0.9661], ["Ca", 0.0715, 0.8385, 0.5058], ["O", 0.977, 0.0713, 0.3287], ["Ca", 0.7757, 0.0909, 0.8389], ["Si", 0.4701, 0.005, 0.7721], ["O", 0.0344, 0.8549, 0.9962], ["O", 0.596, 0.0635, 0.773], ["O", 0.9978, 0.2157, 0.5316], ["O", 0.6347, 0.435, 0.0032], ["Si", 0.0918, 0.131, 0.2759], ["O", 0.9586, 0.9635, 0.8192], ["Si", 0.6576, 0.4689, 0.1333], ["O", 0.069, 0.5167, 0.0746], ["Si", 0.4663, 0.1784, 0.1739], ["Ca", 0.7837, 0.7023, 0.2742], ["O", 0.9792, 0.0022, 0.6015], ["O", 0.6245, 0.2214, 0.5734], ["O", 0.8568, 0.7244, 0.9239], ["O", 0.8406, 0.0711, 0.0333], ["O", 0.9807, 0.2841, 0.8708], ["Si", 0.4032, 0.8006, 0.6228], ["O", 0.8274, 0.86, 0.0976], ["Ca", 0.0163, 0.1599, 0.0375], ["Ca", 0.8695, 0.6508, 0.7439], ["O", 0.2967, 0.8334, 0.5379], ["Ca", 0.1816, 0.2521, 0.5922], ["O", 0.1506, 0.4491, 0.8537], ["Ca", 0.5147, 0.6392, 0.4092], ["O", 0.8407, 0.1603, 0.6764], ["O", 0.1933, 0.8734, 0.3512], ["O", 0.0537, 0.2543, 0.2423], ["O", 0.7525, 0.5893, 0.6075], ["Si", 0.914, 0.9168, 0.6934], ["O", 0.3956, 0.172, 0.288], ["O", 0.7032, 0.5714, 0.392], ["Si", 0.4367, 0.8104, 0.9391], ["O", 0.9166, 0.5265, 0.4538], ["O", 0.6129, 0.7649, 0.2932], ["O", 0.1548, 0.4051, 0.473], ["O", 0.5269, 0.7239, 0.9011], ["Si", 0.0055, 0.6192, 0.4022], ["O", 0.4636, 0.9187, 0.6645], ["O", 0.6048, 0.9297, 0.4466], ["Ca", 0.8633, 0.3458, 0.7372], ["O", 0.0364, 0.5663, 0.2803], ["O", 0.5478, 0.4269, 0.5442], ["Ca", 0.5677, 0.5618, 0.6839], ["O", 0.1346, 0.0425, 0.9426], ["O", 0.3254, 0.7482, 0.7213], ["O", 0.5253, 0.4175, 0.8035], ["Si", 0.5153, 0.9598, 0.1155], ["O", 0.1573, 0.87, 0.8078], ["Si", 0.8412, 0.0877, 0.3377], ["Si", 0.775, 0.9841, 0.1087], ["O", 0.7313, 0.3748, 0.196], ["O", 0.4924, 0.7113, 0.5844]]}, "run_times": ["r²SCAN and HSE06 on the channel in our DFT code, 2 runs (3 to 12 atoms): 8 to 30 s each on 16 vCPUs (AMD EPYC, Intel Xeon).", "melt, quench and vibrations of the glass with PET-MAD, 6 runs (117 atoms): 1,856 to 2,880 s each on 4 vCPUs (AMD EPYC).", "r²SCAN relaxation of the glass in our DFT code, 6 runs (117 atoms): 149 to 402 s each on 16 vCPUs (AMD EPYC).", "levels of the glass in our DFT code, once with HSE06 and twice with dielectric-dependent PBE0, 6 runs (117 atoms): 276 to 575 s each on 16 vCPUs (AMD EPYC).", "melt and quench of the film with PET-MAD, 16 runs (142 atoms): 2,393 to 6,678 s each on 4 vCPUs (AMD EPYC).", "relaxation of the sheet on the film with PET-MAD and D3, 16 runs (178 atoms): 488 to 1,239 s each on 4 vCPUs (AMD EPYC).", "r²SCAN+rVV10 relaxation of the stack in our DFT code, 16 runs (178 atoms): 70 to 119 s each on 16 vCPUs (AMD EPYC, Intel Xeon)."]}